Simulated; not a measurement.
{"formula": "CaP2O6", "space_group": "Cc", "property": "point defect", "of": {"defect": "N on O's site", "site": ["O", "4a", 0.1126, 0.1048, 0.5414]}, "method": {"name": "r²SCAN supercell at one k-point, searched from several starting structures in PBEsol, relaxed in VASP, given its energies by single points in our DFT code, corrected for its size, and set against HSE06's band edges", "program": "VASP 6.6.1 for the supercells' structures, with our DFT code for their energies, our DFT code for the band edges and the permittivity, our DFT code for the search for higher spins, and pydefect 0.10.1 for the correction", "known_error": "Twenty-four acceptors' levels were 0.26 eV from measured ones on average, and mostly too deep; formation energies were 0.5 eV off for Schottky and Frenkel pairs, nearly all in halides, and a like calculation of neutral oxygen vacancies was 0.8 eV off. All those tests but the oxygen vacancies' had VASP's energies for the supercells, and not our DFT code's. For those energies the cells weren't relaxed again in our DFT code, which would usually change the energies only slightly. A capture's relaxation and emission peak are more sensitive to that."}, "notes": ["Charges from +1 to −1 were calculated, in a supercell of 144 atoms whose images lie 13.5 Å apart. There, at one mean-value k-point, away from Γ, VASP relaxed eleven defect structures with PBEsol, and then, with r²SCAN, the best at each charge that the defect held. A relaxation stops, often at its first step in the second functional, once it is predicted to gain under 4 meV more in the first or 8 meV in the second, and that gain is counted. One that runs out of steps may have up to 50 meV left. The size correction (after Kumagai and Oba) uses a static permittivity of 5.8 to 13.6 by axis. Of three sites it is on the one that is lowest at a charge of −1, by 1.34 and 1.41 eV in PBEsol. Its other charges were started only there, and on another site its levels may differ. Of the 24 sites that O has, only three were calculated.", "The remaining notes are on the crystal's structure and ground state.", "A real form can lie above another if it is made at high pressure or temperature. DFT can also misrank two forms, as r²SCAN puts rutile above anatase, and hcp Co above bcc.", "The gap in r²SCAN is typically 20 to 30% too narrow, by our tests."], "caution": "Some of these results are doubtful; see the notes after them.", "structure": {"cell": {"a": 13.694, "b": 20.015, "c": 6.757, "beta": 94.62}, "sites": [["Ca", "4a", 0, 0.0526, 0], ["Ca", "4a", -0.0005, 0.432, 0.508], ["Ca", "4a", 0.2429, 0.3096, 0.5157], ["Ca", "4a", 0.2569, 0.1919, 0.9923], ["P", "4a", 0.0733, 0.2939, 0.1738], ["P", "4a", 0.0854, 0.1681, 0.6642], ["P", "4a", 0.1696, 0.0703, 0.3736], ["P", "4a", 0.1854, 0.4452, 0.8353], ["P", "4a", 0.3173, 0.445, 0.1964], ["P", "4a", 0.3497, 0.0674, 0.6288], ["P", "4a", 0.4196, 0.1774, 0.3646], ["P", "4a", 0.4368, 0.3131, 0.8367], ["O", "4a", 0.0163, 0.2299, 0.2362], ["O", "4a", 0.0295, 0.3059, 0.951], ["O", "4a", 0.0558, 0.3516, 0.3047], ["O", "4a", 0.0768, 0.146, 0.873], ["O", "4a", 0.1029, 0.0159, 0.2922], ["O", "4a", 0.109, 0.4895, 0.9065], ["O", "4a", 0.1126, 0.1048, 0.5414], ["O", "4a", 0.1565, 0.2236, 0.6451], ["O", "4a", 0.1522, 0.3902, 0.6963], ["O", "4a", 0.1785, 0.2745, 0.1696], ["O", "4a", 0.2069, 0.1196, 0.2351], ["O", "4a", 0.2505, 0.4124, 0.0183], ["O", "4a", 0.2586, 0.0347, 0.502], ["O", "4a", 0.2658, 0.4856, 0.7288], ["O", "4a", 0.3183, 0.1124, 0.7867], ["O", "4a", 0.3172, 0.4007, 0.3732], ["O", "4a", 0.3396, 0.2787, 0.8297], ["O", "4a", 0.3515, 0.2301, 0.4209], ["O", "4a", 0.4037, 0.1073, 0.4674], ["O", "4a", 0.4174, 0.0121, 0.6981], ["O", "4a", 0.4175, 0.4629, 0.1406], ["O", "4a", 0.4217, 0.1623, 0.1483], ["O", "4a", 0.4393, 0.3802, 0.745], ["O", "4a", 0.4789, 0.3134, 0.0656]], "relaxed_in": "r²SCAN", "starting_structure": "a measured one from the Crystallography Open Database"}, "values": {"host_band_gap_eV": 7.69, "stable_charges": [1, 0, -1], "transition_levels": [{"charges": "+1/0", "above_valence_band_eV": null, "below_conduction_band_eV": null}, {"charges": "0/-1", "above_valence_band_eV": 2.66, "below_conduction_band_eV": 5.03}], "formation_energy_with_fermi_level_at_valence_band_top_eV": {"+1": null, "0": 2.48, "-1": 5.14}, "formation_energy_with_fermi_level_in_mid_gap_eV": 1.29, "growth_for_these_energies": {"favours_the_defect": "most", "chemical_potentials_from_elements_at_0_K_eV": {"N": -1.03, "O": -3.08}, "in_equilibrium_with": ["N₂ gas at 1000 K and 1 bar", "elemental P", "solid Ca₄P₆O₁₉ from the Materials Project", "solid Ca₂P₆O₁₇ from the Materials Project"]}, "unpaired_electrons": {"+1": null, "0": 1, "-1": 0}, "capture_of_a_carrier": {"charge_before": 0, "captures": "electron", "zero_phonon_line_eV": 5.03, "relaxation_energy_eV": 1.36, "mean_phonon_energy_meV": 91, "huang_rhys_factor": 14.8, "classical_barrier_to_nonradiative_capture_eV": 2.49, "emission_peak_if_radiative_eV": 3.68, "emission_width_at_300_K_eV": 0.85}}, "ground_state": {"method": "r²SCAN", "program": "our DFT code", "energy_above_hull_meV_per_atom": 18, "magnetic_order": "none"}, "notes_on_the_results": {"notes": ["Aligned by the mean electrostatic potential, HSE06's valence-band top lies 0.84 eV below r²SCAN's, and its conduction-band bottom 0.35 eV above r²SCAN's, whose gap is 6.50 eV with the supercell's settings. Unless it is said below, a deep level stays put while those edges move, so its depth changes by that edge's shift.", "The formation energies and levels are from single points in our DFT code with r²SCAN, at the same k-point, on the structures that VASP relaxed: the perfect cell's and the defect's at charges of +1, 0 and −1. The elements' energies are our DFT code's too, as the chemical potentials are. The structures, the spins, the orbitals that decide which states count and the relaxation that follows a capture are VASP's. So are r²SCAN's own gap and band edges above, and the energy by which the perfect crystal traps a carrier, which therefore compares only roughly with the energies here.", "At a charge of −1, it has 2 P at 1.55 Å, where O had 2 P at 1.58 Å. At a charge of 0, with one unpaired electron and 55% of the atoms' spin on one N, it has 2 P at 1.59 Å, where O had 2 P at 1.58 Å, and lies 0.3 Å off the site. At a charge of +1, with two unpaired electrons and 59% of the atoms' spin on one N, it has 2 P at 1.69 Å, where O had 2 P at 1.58 Å.", "These energies put the crystal 2 meV per atom above its competing phases of other formulas, which is within the functional's error, so it is taken as level with them, which narrows the chemical potentials' range or fixes them.", "Where a closed shell's last filled and first empty orbitals lay close in energy and were at least partly localised, our DFT code relaxed it in r²SCAN both without spin and as a triplet. For the charge of +1, where they lay 0.05 eV apart, the triplet was then relaxed in VASP too, and there it lies 0.47 eV lower than the closed shell, and so takes its place. No state with opposed spins and no net moment was sought.", "At a charge of 0 the defect can capture an electron from the conduction-band bottom, which frees 5.03 eV. The atoms then move, by 2.9 amu^½ Å in mass-weighted distance, and give 1.36 eV to phonons, so the emission peaks at 3.68 eV. Of that relaxation, 0.45 eV is the correction for the cell's size, mostly for the ions' polarisation beyond it. The motion and its forces are only those within the cell. By the forces that set off that motion, the phonons' mean energy is 91 meV, and so the Huang–Rhys factor is 15. That makes the band 0.83 eV wide at half its height in the cold, and 0.85 eV at 300 K. The two states' parabolas cross 2.5 eV up, which is the classical barrier to capture without light. Any error in HSE06's gap passes into these energies. Stiff modes rule the phonons' mean energy, so the Huang–Rhys factor is a lower bound. The electron is taken from its band's edge, though by this method it first traps itself in this crystal, by 1.93 eV, which would lower the zero-phonon line by as much. In our tests in GaN, this method's emission peaks were 0.15 to 0.9 eV too low.", "N₂ and O₂ are taken as no richer than at 1000 K and 1 bar, and all else is at 0 K. With the Fermi level less than 2.55 eV below the conduction-band bottom its energy is below zero, so it would form until it had pushed the Fermi level back.", "By this method, the last hole at a charge of +1 is bound hardly more deeply, if at all, than one that traps itself in the perfect crystal, which gains 1.01 eV with its self-interaction avoided. So it may belong or pass to the host, and that charge may not be stable. Each charge's spin was chosen at a k-point that splits degenerate levels, and in PBEsol unless another came close there or a triplet was run as above, so a higher one may be the true one. Only the nearest neighbours are listed, so longer bonds may be left out. HSE06 often makes so wide a gap too narrow, by a few tenths of an eV or, in the widest, by over 2 eV, so levels may lie further from one edge or both than is given, and one just inside the true gap may be missed. The edges' error also passes into the formation energies of charged states, and of those with a shallow or localised carrier.", "With two or more holes, this defect may have a lower structure than the search found, since the atoms around it can then bond or move in more ways than were tried. So the values that this is likeliest to change aren't given, and the others are for the structures that were found.", "The remaining notes are on the crystal's structure and ground state.", "The crystal lies 18 meV per atom above another structure of this formula, a measured one (COD 4000621) in space group Cc too but with its atoms arranged differently."]}, "run_times": {"this_property": ["Our DFT code, r²SCAN single point (72 atoms, 12 k-points): 14 s on 16 vCPUs (AMD EPYC).", "Our DFT code, HSE06 single point with band energies (72 atoms, 6 k-points, bands at 1 k-point): 6.5 min on 32 vCPUs (AMD EPYC).", "Our DFT code, r²SCAN single point with band energies (72 atoms, 24 k-points, bands at 4 k-points): 42 s on 16 vCPUs (AMD EPYC).", "Our DFT code, r²SCAN DFPT Γ-point phonons, permittivity and Born charges with their ground state (72 atoms, 12 k-points, further k-points of its own for the field's response): 9.6 min on 16 vCPUs (AMD EPYC).", "pydefect, finite-size charge corrections, 14 runs: 2 to 6 s each on 4 vCPUs, summing to 40 s.", "Our DFT code, r²SCAN relaxation of a supercell's atoms, to compare its spins (144 atoms, 1 k-point, 4 steps): 12 min on 4 vCPUs (Intel Xeon).", "Our DFT code, r²SCAN relaxation of a supercell's atoms, to compare its spins (144 atoms, 1 k-point, spin-polarised, 7 steps): 8.2 min on 16 vCPUs (Intel Xeon).", "Our DFT code, r²SCAN single point, 4 runs (144 atoms, 1 k-point): from 50 s to 3.2 min (spin-polarised, charged cell) on 4 vCPUs (Intel Xeon), summing to 7.1 min.", "Its runs, timed or not, include those on the perfect crystal, and any on an element, but not those behind its hull of competing phases."]}}